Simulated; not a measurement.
{"material": "amorphous Hf₀.₉Mg₀.₁O₁.₉ on SiGe₃", "family": "amorphous insulators on silicon, germanium and other cubic channels", "design": {"channel": "SiGe3", "host": "Hf", "guest": "Mg", "share": 0.1, "nitrogen": 0}, "what": "one cell of amorphous Hf₀.₉Mg₀.₁O₁.₉", "formula": "Hf32Mg4O68", "method": "Quenched from the melt with the learned potential PET-MAD, which also gave the vibrations, and relaxed with its cell in r²SCAN (our DFT code). The gap with vibrations is from one snapshot, so its difference from the gap at rest is noisy. A gap is at Γ. It passes over one filled level for every 20 anions, and up to as many empty ones that are spread over fewer than ten atoms. The optical permittivity is from r²SCAN in VASP.", "check_against_measurements": {"summary": "This method failed its check, against internal photoemission from one group on 12 channels and photoemission from seven groups on silicon. Between channels, a change in the insulator's conduction edge over the channel's valence edge was 0.68 eV off (root mean square), where 0.5 was allowed and predicting no change gives 0.70. A change of insulator was 0.69 eV off for electrons, against 0.64, and 0.87 for holes, against 0.92. Without silica, both were about twice as far off as predicting no change. Against internal photoemission, the conduction edges of insulators other than silica lay 0.5 eV too low on silicon, on average, and 0.5 eV too high on germanium. Barriers for holes were 0.7 eV too high on average, and Al₂O₃'s and HfO₂'s on silicon 0.9 to 2.3 eV too high. Nine of the alloy channels weren't compared, SiGe among them. The channel's gap, which the barrier for electrons subtracts, is unchecked, as are the density, the permittivity and the bonds.", "properties": {}}, "caveats": ["By our own rule, a cell is partly crystallised if its cations' strongest Bragg peak is over half a perfect crystal's. Glassy ones have 0.15 to 0.4 of it, and some lie between.", "The hybrid's gaps of these glasses can miss those of real films by about 2 eV either way. Silica's is 9.9 eV against a measured 8.9 (Afanas'ev and Stesmans, 2000)."], "quench_ps": 13.8, "partly_crystallised": false, "density_g_cm3": 8.94, "optical_permittivity_zz": 4.185, "gap_ev": {"r2scan": 4.561, "hse06": 5.634, "dielectric_dependent_pbe0": 6.293, "dielectric_dependent_pbe0_with_vibrations": 5.755}, "cations": {"Hf": {"anions_around": 6.688, "median_bond_angstrom": 2.125}, "Mg": {"anions_around": 5.0, "median_bond_angstrom": 2.085}}, "largest_force_left_ev_angstrom": 0.034, "structure_from_learned_potential": {"lattice_angstrom": [[10.875, 0.0, 0.0], [0.0, 10.875, 0.0], [0.0, 0.0, 10.875]], "sites_fractional": [["O", 0.0775, 0.3454, 0.2433], ["O", 0.1569, 0.523, 0.6765], ["Hf", 0.6051, 0.6011, 0.9664], ["O", 0.5602, 0.4638, 0.376], ["Hf", 0.165, 0.1791, 0.8963], ["Mg", 0.2332, 0.6418, 0.5547], ["O", 0.242, 0.8132, 0.6475], ["O", 0.716, 0.4545, 0.8857], ["Mg", 0.2154, 0.4194, 0.358], ["O", 0.0599, 0.2969, 0.002], ["O", 0.2149, 0.025, 0.7826], ["O", 0.5902, 0.7911, 0.0014], ["Hf", 0.9099, 0.6822, 0.0238], ["O", 0.2639, 0.1516, 0.0553], ["O", 0.5024, 0.2353, 0.9704], ["Hf", 0.5675, 0.0481, 0.5964], ["Hf", 0.4096, 0.5854, 0.274], ["O", 0.6441, 0.4286, 0.6517], ["Hf", 0.6905, 0.844, 0.1627], ["O", 0.6838, 0.6181, 0.5387], ["Hf", 0.1143, 0.4744, 0.0888], ["O", 0.4978, 0.1652, 0.7288], ["Hf", 0.1807, 0.8868, 0.9105], ["Hf", 0.4177, 0.7828, 0.716], ["O", 0.4342, 0.9718, 0.9682], ["Hf", 0.9184, 0.6909, 0.4407], ["O", 0.4928, 0.9273, 0.1927], ["O", 0.9965, 0.214, 0.7945], ["O", 0.9391, 0.4502, 0.7589], ["O", 0.8117, 0.2116, 0.0217], ["O", 0.0832, 0.4069, 0.4773], ["Mg", 0.6133, 0.9516, 0.8949], ["O", 0.9897, 0.0061, 0.5798], ["Hf", 0.1767, 0.9881, 0.5868], ["O", 0.8519, 0.6535, 0.8519], ["O", 0.2227, 0.5676, 0.2288], ["Hf", 0.0658, 0.342, 0.6463], ["Hf", 0.3493, 0.2268, 0.608], ["O", 0.8572, 0.8535, 0.0703], ["O", 0.5332, 0.2075, 0.5013], ["O", 0.3638, 0.0381, 0.5499], ["Hf", 0.3826, 0.9522, 0.3602], ["Hf", 0.4445, 0.0985, 0.0956], ["O", 0.9189, 0.6477, 0.6214], ["Hf", 0.879, 0.3439, 0.914], ["O", 0.9319, 0.4877, 0.0311], ["O", 0.804, 0.0049, 0.8244], ["Hf", 0.7552, 0.5673, 0.711], ["O", 0.2044, 0.9252, 0.4057], ["O", 0.3397, 0.7713, 0.2778], ["O", 0.6072, 0.6568, 0.7833], ["O", 0.9827, 0.8491, 0.3384], ["Hf", 0.7122, 0.5287, 0.2641], ["Hf", 0.0261, 0.622, 0.772], ["O", 0.5756, 0.2068, 0.2013], ["O", 0.2304, 0.3067, 0.7706], ["O", 0.3349, 0.7748, 0.8866], ["O", 0.482, 0.7252, 0.5433], ["O", 0.0427, 0.6635, 0.1461], ["Hf", 0.1469, 0.7609, 0.2705], ["O", 0.8731, 0.164, 0.3644], ["O", 0.3768, 0.3946, 0.2308], ["O", 0.375, 0.1159, 0.2809], ["Hf", 0.8609, 0.1236, 0.6894], ["Hf", 0.2923, 0.4798, 0.8182], ["O", 0.5462, 0.9334, 0.4477], ["O", 0.939, 0.0852, 0.1631], ["O", 0.4328, 0.6219, 0.0763], ["O", 0.7452, 0.063, 0.5602], ["O", 0.4779, 0.4674, 0.8907], ["Hf", 0.8787, 0.9828, 0.4189], ["O", 0.7381, 0.9739, 0.2913], ["Hf", 0.9344, 0.3403, 0.384], ["Hf", 0.766, 0.1634, 0.203], ["O", 0.3236, 0.3027, 0.4461], ["Hf", 0.4784, 0.278, 0.3463], ["O", 0.0628, 0.0299, 0.9609], ["Hf", 0.4025, 0.808, 0.0698], ["O", 0.1055, 0.6728, 0.4288], ["O", 0.0419, 0.7784, 0.8811], ["O", 0.2757, 0.4095, 0.0018], ["Hf", 0.5815, 0.3219, 0.7923], ["O", 0.5492, 0.9134, 0.7266], ["O", 0.4229, 0.3879, 0.6732], ["Hf", 0.4485, 0.3839, 0.059], ["O", 0.8028, 0.8348, 0.5076], ["O", 0.8696, 0.5171, 0.3812], ["O", 0.7437, 0.6426, 0.0984], ["O", 0.1665, 0.1795, 0.59], ["O", 0.9112, 0.2771, 0.5685], ["O", 0.7509, 0.245, 0.781], ["O", 0.3743, 0.6038, 0.6999], ["Hf", 0.5033, 0.5317, 0.5651], ["O", 0.2186, 0.8564, 0.0918], ["O", 0.6886, 0.0134, 0.0621], ["Hf", 0.8774, 0.0249, 0.9947], ["O", 0.1405, 0.5577, 0.9104], ["O", 0.3466, 0.5484, 0.4471], ["O", 0.777, 0.7141, 0.3107], ["Mg", 0.0893, 0.1843, 0.1509], ["O", 0.6, 0.4688, 0.1204], ["O", 0.5676, 0.6942, 0.2808], ["Hf", 0.6402, 0.7713, 0.4447], ["O", 0.7851, 0.3492, 0.2518]]}, "structure_after_r2scan": {"lattice_angstrom": [[10.898, 0.066, 0.155], [0.066, 10.848, -0.017], [0.155, -0.017, 10.839]], "sites_fractional": [["O", 0.0767, 0.3479, 0.2396], ["O", 0.1538, 0.523, 0.6729], ["Hf", 0.6108, 0.5976, 0.9748], ["O", 0.5588, 0.4615, 0.3776], ["Hf", 0.1658, 0.1774, 0.8926], ["Mg", 0.2321, 0.6517, 0.5599], ["O", 0.153, 0.7953, 0.6858], ["O", 0.7162, 0.4537, 0.8877], ["Mg", 0.2137, 0.4256, 0.3566], ["O", 0.0603, 0.2976, 0.9979], ["O", 0.2225, 0.0235, 0.7776], ["O", 0.594, 0.791, 0.9953], ["Hf", 0.9135, 0.6775, 0.0185], ["O", 0.2649, 0.1604, 0.053], ["O", 0.5035, 0.2414, 0.974], ["Hf", 0.564, 0.0485, 0.5944], ["Hf", 0.4124, 0.5884, 0.2718], ["O", 0.6427, 0.4267, 0.6529], ["Hf", 0.689, 0.8438, 0.1646], ["O", 0.687, 0.6131, 0.5381], ["Hf", 0.1079, 0.4751, 0.0888], ["O", 0.4924, 0.1688, 0.728], ["Hf", 0.1807, 0.8778, 0.8936], ["Hf", 0.4763, 0.7621, 0.7437], ["O", 0.4447, 0.9786, 0.9694], ["Hf", 0.9231, 0.6864, 0.4342], ["O", 0.4927, 0.9292, 0.1923], ["O", 0.9955, 0.2108, 0.7922], ["O", 0.9323, 0.4466, 0.7546], ["O", 0.8184, 0.2059, 0.0218], ["O", 0.079, 0.4034, 0.4741], ["Mg", 0.6263, 0.9627, 0.8987], ["O", 0.9869, 0.0105, 0.575], ["Hf", 0.1696, 0.9864, 0.594], ["O", 0.854, 0.6556, 0.844], ["O", 0.225, 0.5702, 0.2248], ["Hf", 0.0608, 0.3446, 0.6452], ["Hf", 0.3448, 0.2282, 0.608], ["O", 0.8561, 0.8465, 0.076], ["O", 0.5296, 0.2079, 0.4991], ["O", 0.3617, 0.0375, 0.5523], ["Hf", 0.3839, 0.9518, 0.3638], ["Hf", 0.4436, 0.103, 0.0987], ["O", 0.9193, 0.6365, 0.6128], ["Hf", 0.8796, 0.3418, 0.9135], ["O", 0.9259, 0.4839, 0.0337], ["O", 0.8109, 0.0037, 0.8273], ["Hf", 0.7697, 0.5531, 0.707], ["O", 0.2122, 0.9084, 0.4241], ["O", 0.3408, 0.7739, 0.2697], ["O", 0.6134, 0.653, 0.7853], ["O", 0.9892, 0.8482, 0.3355], ["Hf", 0.7133, 0.5273, 0.2637], ["Hf", 0.033, 0.6534, 0.7585], ["O", 0.5764, 0.199, 0.2054], ["O", 0.2272, 0.3085, 0.7674], ["O", 0.3457, 0.7805, 0.8809], ["O", 0.4928, 0.7301, 0.559], ["O", 0.037, 0.6567, 0.15], ["Hf", 0.1497, 0.7552, 0.2641], ["O", 0.8756, 0.162, 0.3612], ["O", 0.3744, 0.3956, 0.2313], ["O", 0.3681, 0.1161, 0.285], ["Hf", 0.858, 0.124, 0.6888], ["Hf", 0.2844, 0.4859, 0.8105], ["O", 0.5463, 0.931, 0.4471], ["O", 0.9433, 0.0789, 0.161], ["O", 0.4354, 0.6267, 0.0744], ["O", 0.7429, 0.0628, 0.5607], ["O", 0.4769, 0.4726, 0.8877], ["Hf", 0.8804, 0.9813, 0.4162], ["O", 0.7397, 0.9703, 0.2934], ["Hf", 0.9322, 0.338, 0.3844], ["Hf", 0.767, 0.161, 0.201], ["O", 0.3225, 0.3116, 0.4497], ["Hf", 0.4775, 0.2804, 0.3459], ["O", 0.0718, 0.0276, 0.957], ["Hf", 0.4024, 0.8136, 0.0668], ["O", 0.1086, 0.666, 0.4245], ["O", 0.0259, 0.7888, 0.9001], ["O", 0.2691, 0.4232, 0.9961], ["Hf", 0.5775, 0.3217, 0.793], ["O", 0.5663, 0.9201, 0.7304], ["O", 0.4185, 0.3932, 0.6724], ["Hf", 0.4383, 0.392, 0.0546], ["O", 0.8087, 0.8314, 0.508], ["O", 0.8701, 0.5149, 0.3754], ["O", 0.7426, 0.64, 0.0994], ["O", 0.1636, 0.1771, 0.5892], ["O", 0.9067, 0.2779, 0.5683], ["O", 0.7456, 0.242, 0.7845], ["O", 0.3667, 0.6149, 0.698], ["Hf", 0.5039, 0.5301, 0.5627], ["O", 0.2177, 0.85, 0.0806], ["O", 0.6958, 0.0122, 0.0653], ["Hf", 0.8879, 0.0127, 0.9957], ["O", 0.1251, 0.5686, 0.9031], ["O", 0.3499, 0.5625, 0.447], ["O", 0.7798, 0.7134, 0.3094], ["Mg", 0.0891, 0.1855, 0.148], ["O", 0.5911, 0.4698, 0.1262], ["O", 0.569, 0.6941, 0.2883], ["Hf", 0.6477, 0.7708, 0.4483], ["O", 0.7813, 0.3463, 0.2529]]}, "run_times": ["r²SCAN and HSE06 on the channel's crystal in our DFT code (8 atoms): 227 s on 16 vCPUs (AMD EPYC).", "melt, quench and vibrations of the glass with PET-MAD, 6 runs (104 atoms): 1,799 to 2,653 s each on 4 vCPUs (AMD EPYC).", "r²SCAN relaxation of the glass in our DFT code, 6 runs (104 atoms): 200 to 712 s each on 16 vCPUs (AMD EPYC).", "levels of the glass in our DFT code, once with HSE06 and twice with dielectric-dependent PBE0, 6 runs (104 atoms): 451 to 629 s each on 16 vCPUs (AMD EPYC).", "melt and quench of the insulator on the channel with PET-MAD, 10 runs (223 atoms): 911 to 1,420 s each on 16 vCPUs (AMD EPYC, Intel Xeon).", "r²SCAN relaxation of the stack in our DFT code, 10 runs (223 atoms): 281 to 754 s each on 16 vCPUs (Intel Xeon)."]}